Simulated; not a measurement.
{"formula": "Ag3CuF7", "space_group": "Cm", "property": "lattice thermal conductivity", "of": {"temperature_K": 300}, "method": {"name": "the phonons' Boltzmann equation with three-phonon, four-phonon and isotope scattering but none by electrons or spins, and wave-like tunnelling between branches, on forces from r²SCAN", "program": "The DFT code, phono3py 4.13 and FourPhonon 1.3, with our own scripts for the force constants", "known_error": "In our tests near 300 K, some in PBEsol, crystals that were too anharmonic for this method or had imaginary modes came out at 0.3 to 4 times the measured value."}, "notes": ["The crystal is taken as perfectly ordered, and any mixing of its elements on one kind of site, as in a solid solution, would usually lower the conductivity, and greatly if their masses differ widely.", "An element's sites are numbered in the order in which the structure lists them.", "The supercells' electrons are smeared by 0.2 eV, which weakens any anomaly that comes from the Fermi surface.", "Wavevectors q are in the reciprocal axes of the conventional cell.", "The remaining notes are on the crystal's structure and ground state.", "Without a U, r²SCAN can turn an insulating oxide or halide with moments into a metal.", "r²SCAN can give a metal moments that are too large, or that the real one lacks, and can choose the wrong order."], "caution": "Some of these results are doubtful; see the notes after them.", "values": {"conductivity_W_per_m_K": null}, "structure": {"cell": {"a": 7.937, "b": 7.114, "c": 6.066, "beta": 119.99}, "sites": [["Ag", "2a", 0, 0, 0], ["Ag", "4b", 0.0065, 0.2937, 0.4832], ["Cu", "2a", 0.4958, 0, 0.9735], ["F", "2a", 0.2978, 0, 0.0714], ["F", "2a", 0.6823, 0, 0.848], ["F", "2a", 0.9871, 0, 0.4017], ["F", "4b", 0.1242, 0.3082, 0.2207], ["F", "4b", 0.374, 0.1997, 0.7319]], "relaxed_in": "r²SCAN", "starting_structure": "a calculated one from the Alexandria database"}, "ground_state": {"method": "r²SCAN", "program": "dft", "energy_above_hull_meV_per_atom": 47, "magnetic_order": "ferromagnetic", "kind_of_order_is_decided_in_this_method": false}, "notes_on_the_results": {"notes": ["The conductivity isn't settled, since at 300 K the calculated widths of its phonons are on average 17.4% of their frequencies, counting none as over 100%, and we trust this perturbation theory only up to 8%. The fitted force constants give no imaginary phonon.", "The solution itself came to 0.71 W/(m K), as a mean over directions. That and the figures below may be far off, and count as no values. In our tests, crystals that were too anharmonic mostly came out at 0.4 to 0.9 times their measured conductivities, but CuI at 4 times. The force constants were fitted to the forces in 136 randomly displaced supercells, without the long-range forces of Born charges, which need a gap.", "By direction, the solution came to 0.86 W/(m K) along a, 0.58 along b and 0.85 along c, and its principal values are 0.58, 0.61 and 0.94. The lowest lies along b.", "The forces are those of the ferromagnetic state that was calculated, at 0 K. Heat that the spins carry is left out, and so is their scattering of phonons. That scattering would lower the lattice's part, above all where the spins are disordered. In r²SCAN the crystal has no gap, or one of under 0.1 eV. Heat that electrons carry, which is most of a good metal's, is left out, and so is their scattering of phonons. In our test, InAs, InSb and black phosphorus, whose calculated gaps are under 0.1 eV, came within 13% of their measured conductivities. Cu, TiC and θ-TaN came within 15% of the lattice's part in published calculations that have that scattering, but W was 4 times as high. Al was about 2 to 3.5 times as high as published even without it. TiN, HfN, TaC and NbC, which were checked for their high values, were 4 to 9 times as high as published lattice parts.", "The heat capacity is 2.77 MJ/(m³ K). In displacements as large as classical thermal motion's, the cubic forces are 26% of the harmonic ones. The strongest bonds set that figure, which says little of a loosely held atom. Over all the modes, most of which carry little heat, the phonons' widths are on average 17.4% of their frequencies. Four-phonon collisions make 24% of the scattering of those that carry the heat.", "Half of the heat is carried by phonons below 40 cm⁻¹, and nine tenths below 327, in a spectrum that reaches 463. Half is carried by free paths of over 0.87 nm, in modes that hold 1.7% of the heat capacity. Half is carried by phonons that are faster than 1.5 km/s, and half by those that live longer than 0.72 ps. These medians follow whichever modes still carry the heat, so more scattering can raise them.", "By frequency, in steps of 50 cm⁻¹ from zero, the shares of the heat are 55, 15, 5, 5, 3, 5, 7 and 2%, with 4% above 400. By branch, counted from the lowest at each wavevector, the first 6 carry 14, 27, 14, 3, 3 and 3%, and the other 27 together 36%.", "These are the 8 modes with the largest shares of the heat on this mesh of 882 wavevectors, each with its number of equivalent wavevectors, its frequency, speed and lifetime, and their joint share: branch 3 at q = (0, 0, 1/9), ×2, 28 cm⁻¹, 3.9 km/s, 5.1 ps, 3.5%; branch 2 at q = (0, 0, 1/9), ×2, 13 cm⁻¹, 2.2 km/s, 12 ps, 2.6%; branch 2 at q = (1/7, 0, 0), ×2, 11 cm⁻¹, 1.6 km/s, 19 ps, 2.1%; branch 2 at q = (1/7, 0, −1/9), ×2, 15 cm⁻¹, 2.1 km/s, 10 ps, 2.0%; branch 3 at q = (1/7, 0, −1/9), ×2, 31 cm⁻¹, 4.0 km/s, 2.8 ps, 2.0%; branch 3 at q = (1/7, 0, 0), ×2, 28 cm⁻¹, 3.9 km/s, 2.7 ps, 1.8%; branch 2 at q = (0, 1/7, 1/9), ×4, 16 cm⁻¹, 2.1 km/s, 5.2 ps, 1.7%; branch 2 at q = (1/7, 1/7, −1/9), ×4, 18 cm⁻¹, 2.0 km/s, 5.2 ps, 1.7%. The modes nearest Γ also stand for the longer waves that the mesh misses, so their shares, and those of the lowest frequencies, depend on the mesh. The four-phonon rates are sampled at random, so the lifetime and share of a mode that is scattered mostly that way can be far off.", "It would be 14% higher without four-phonon scattering, the same with one isotope of each element, and the same by relaxation times, which treat every collision as resisting the flow. Tunnelling between modes gives 64% of it, or 0.45 W/(m K), which is left out of the shares of the heat above. Our own correction for the longest sound waves, which phono3py's mesh samples poorly, gives 4% of the conductivity. In grains of 100 nm, whose walls scatter every phonon, it is 0.69 W/(m K), or 97% as much. That includes 0.45 W/(m K) of tunnelling, which was calculated again with the walls' scattering added to the modes' widths. Of the heat in those grains, tunnelling aside, half is carried below 44 cm⁻¹ and nine tenths below 332, and the lowest three branches carry 53%. With tunnelling, the conductivity within such a grain is 0.84 W/(m K) along a, 0.57 along b and 0.83 along c. Tunnelling isn't calculated again for the mean values without four-phonon scattering and with one isotope of each element, but is held at 0.45 W/(m K).", "By the fitted force constants, the lowest optical mode at Γ is 56 cm⁻¹, with 69% of its kinetic energy on Ag (56% on Ag2 and 13% on Ag1) and 29% on F (19% on F3); and the lowest mode of the waves that double the cell, at q = (1, 0, 1/2), is 16 cm⁻¹, with 62% of its kinetic energy on Ag (35% on Ag1 and 27% on Ag2) and 33% on F (21% on F3). Under 40 cm⁻¹ the fit can be off by tens of cm⁻¹, and can hide a weak instability. A mode can be low because its atoms are heavy, so these shares needn't show which atom is held most loosely.", "At 300 K its phonons are strongly damped. Heat then also shifts their frequencies, which is left out, and can change the value by a third or more.", "In its harmonic spectrum, by frozen waves, a mode at Γ or on the zone's boundary is too soft, beside the calculation's noise, to be sure of its frequency or that it's real.", "The remaining notes are on the crystal's structure and ground state.", "Started from a learned potential's guess instead, DFT relaxes the crystal into another form, with space group Cm and 13.21 Å³ per atom, which is 6 meV per atom lower, and which the energy above the hull doesn't count."]}, "run_times": {"this_property": ["Drawing of randomly displaced supercells: 2 s on 4 vCPUs (Intel Xeon).", "r²SCAN single point, 146 runs (spin-polarised): from 27 s (33 atoms, 40 k-points) to 3.9 min (55 atoms, 40 k-points) on 16 vCPUs, summing to 2.8 h.", "phono3py and FourPhonon, phonon Boltzmann transport with three-phonon scattering and randomly sampled four-phonon processes, after a fit of force constants to given forces (11 atoms, 882 three-phonon q-points): 7.2 min on 16 vCPUs (AMD EPYC).", "Together these used 46 vCPU-hours."]}}